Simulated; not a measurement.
{"formula": "Tl2SrNb2O7", "space_group": "C2/m", "property": "orbital make-up of the electronic states", "method": {"name": "r²SCAN+rVV10, with Löwdin's projections of the states", "program": "our DFT code", "known_error": "In our tests on 61 crystals, our DFT code and VASP agreed within 0.05 eV on a centre and 1 point on a share nine times in ten, but another choice of orbitals often changes a share by 10 to 60% of itself, and typically moves a centre by 0.1 eV, or by 0.3 for an early metal's d and 0.7 for a metal's p."}, "notes": ["Our DFT code projects the states on free atoms' orbitals, made orthogonal by Löwdin's method, and our own script averages over energy, so counts and shares are approximate.", "A shell's centre is the mean energy of the middle 80% of its filled states, over all its element's atoms, and its marks are the means around their 10% and 90% points. Its count includes its share of the bonds, so a formally empty shell has one too.", "What a shell has below the lowest energy that is counted, as in the 2s bands of N, O and F, is left out, so its count can be short.", "Energies are from the valence-band top, and states are counted down to −12 eV, or −17 for Tl 6s. A shell may have gaps between its marks, so its centre is a mean and needn't be a level. Weight in a distant band can pull a mark far out, and the centre too.", "The shares of the highest filled and the lowest empty state are means over any states that are degenerate with them. Those within 0.3 eV can differ, since a flatter band nearby can outweigh that state.", "The rest of the states lies in shells that aren't named, such as most elements' outer s, or in no orbital, as between the atoms. Most metals' empty p shells aren't projected on, so their neighbours' counts and shares take in part of that weight.", "The empty d shell of Sr is projected on for the shares, and not for the counts.", "The d shell of Sr is wide enough to take in part of the neighbours' states, so its weight in the filled states can be too high.", "These states are calculated without spin–orbit coupling, which would split Tl 6p.", "The remaining notes are on the crystal's structure and ground state.", "The gap in r²SCAN+rVV10 is typically 20 to 30% too narrow, by our tests."], "structure": {"cell": {"a": 5.648, "b": 5.617, "c": 11.442, "beta": 100.63}, "sites": [["Tl", "4i", 0.1884, 0, 0.3945], ["Sr", "2a", 0, 0, 0], ["Nb", "4i", 0.4152, 0, 0.8145], ["O", "2b", 0, 0.5, 0], ["O", "4i", 0.3798, 0, 0.6497], ["O", "8j", 0.1907, 0.2523, 0.8325]], "relaxed_in": "r²SCAN+rVV10", "starting_structure": "a calculated one from the Alexandria database"}, "values": {"filled_shells": {"Tl 6s": {"electrons_per_atom": 1.8, "centre_eV": -3.31, "lower_mark_eV": -5.9, "upper_mark_eV": -0.6}, "Tl 6p": {"electrons_per_atom": 0.6, "centre_eV": -3.48, "lower_mark_eV": -5.8, "upper_mark_eV": -1.3}, "Nb 4d": {"electrons_per_atom": 2.5, "centre_eV": -4.27, "lower_mark_eV": -5.7, "upper_mark_eV": -2.3}, "O 2p": {"electrons_per_atom": 4.9, "centre_eV": -2.72, "lower_mark_eV": -5.1, "upper_mark_eV": -0.9}}, "shares_within_0.3_eV_of_the_valence_band_top_percent": {"O 2p": 61, "Tl 6s": 32, "Nb 4d": 3, "Tl 6p": 1, "the rest": 2}, "shares_within_0.3_eV_of_the_conduction_band_bottom_percent": {"Nb 4d": 89, "O 2p": 9, "Sr 4d": 1, "the rest": 1}, "shares_of_the_highest_filled_state_percent": {"O 2p": 62, "Tl 6s": 32, "Nb 4d": 2, "Tl 6p": 1, "the rest": 2}, "shares_of_the_lowest_empty_state_percent": {"Nb 4d": 90, "O 2p": 6, "Sr 4d": 3, "the rest": 1}}, "ground_state": {"method": "r²SCAN+rVV10", "program": "our DFT code", "energy_above_hull_meV_per_atom": 0, "magnetic_order": "none"}, "run_times": {"this_property": ["Our DFT code, r²SCAN+rVV10 single point with density of states, 2 runs (12 atoms, 147 k-points, 980-point k-mesh for the density of states): 33 to 37 s each on 16 vCPUs (Intel Xeon).", "Of these, the runs added for the analysis of the shells (methods run: r²SCAN+rVV10) used 9.9 vCPU-minutes.", "Of these, the runs added for the analysis of the band edges (methods run: r²SCAN+rVV10) used 8.8 vCPU-minutes.", "A calculation may also rest on runs that weren't added for it."]}}